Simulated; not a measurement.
{"formula": "C6H18Cl4MnN2", "space_group": "P2_1/c", "property": "phonon spectrum", "method": {"name": "harmonic phonons by finite displacements in r²SCAN+rVV10", "program": "Our DFT code for the forces and phonopy 4.13 for the interpolation, with our own scripts for the force constants and sums", "known_error": "In our tests of r²SCAN, 11 of 136 crystals with a measured structure had an imaginary mode, and in 7 crystals whose lowest mode was at 20i to 73i cm⁻¹, VASP's lay within 9 cm⁻¹ of it."}, "notes": ["The LO–TO splitting is from Born charges and ε∞ found by perturbation theory in our DFT code with PBEsol+U, on the crystal as relaxed in PBEsol+U, with a U of 3.9 eV on Mn, so the longitudinal modes and the highest frequency are less sure than the rest.", "The optical frequencies at Γ are without the shift of the longitudinal modes.", "The zone's boundary is listed only where a wave doubles the cell.", "A negative frequency is an imaginary one.", "Wavevectors q are in the reciprocal axes of the conventional cell.", "The remaining notes are on the crystal's structure and ground state.", "Without a U, the gap in r²SCAN+rVV10 of a compound with moments on an open d shell can be several times too narrow.", "r²SCAN+rVV10 can choose the wrong magnetic order, or give one to a crystal that really has none."], "caution": "Some of these results are doubtful; see the notes after them.", "structure": {"cell": {"a": 13.381, "b": 7.234, "c": 7.036, "beta": 92.97}, "sites": [["N", "4e", 0.1715, 0.0171, 0.4938], ["H", "4e", 0.1134, 0.5515, 0.0542], ["H", "4e", 0.1614, 0.0088, 0.3478], ["H", "4e", 0.1679, 0.156, 0.528], ["H", "4e", 0.267, 0.7102, 0.0196], ["H", "4e", 0.2736, 0.5553, 0.2146], ["H", "4e", 0.3475, 0.028, 0.3184], ["H", "4e", 0.3532, 0.1828, 0.5115], ["H", "4e", 0.4566, 0.695, 0.0096], ["H", "4e", 0.4638, 0.5367, 0.1991], ["Mn", "2a", 0, 0, 0], ["C", "4e", 0.2693, 0.5644, 0.0596], ["C", "4e", 0.3557, 0.0359, 0.4739], ["C", "4e", 0.4556, 0.5469, 0.0434], ["Cl", "4e", 0.0192, 0.7287, 0.2308], ["Cl", "4e", 0.1842, 0.0447, 0.0311]], "relaxed_in": "r²SCAN+rVV10", "starting_structure": "a measured one from the Crystallography Open Database"}, "values": {"has_imaginary_modes": null, "highest_frequency_cm-1": 3290, "optical_frequencies_at_gamma_cm-1": [-48, 44, 46, 61, 61, 64, 65, 66, 67, 75, 76, 83, 90, 98, 100, 101, 102, 106, 106, 109, 112, 120, 122, 124, 134, 136, 142, 144, 148, 155, 157, 160, 161, 162, 166, 167, 169, 172, 181, 183, 190, 190, 194, 194, 198, 208, 222, 230, 236, 238, 242, 247, 270, 293, 305, 347, 350, 351, 352, 366, 368, 478, 482, 494, 498, 737, 739, 755, 757, 791, 795, 860, 861, 943, 944, 947, 948, 951, 952, 1009, 1011, 1019, 1020, 1032, 1033, 1048, 1050, 1055, 1058, 1063, 1064, 1074, 1074, 1143, 1143, 1194, 1194, 1211, 1218, 1261, 1261, 1265, 1267, 1313, 1313, 1320, 1321, 1324, 1325, 1333, 1335, 1362, 1364, 1364, 1366, 1370, 1372, 1389, 1391, 1421, 1422, 1422, 1423, 1460, 1471, 1478, 1480, 1481, 1489, 1495, 1500, 1505, 1508, 1513, 1514, 1520, 1520, 1523, 1524, 1617, 1620, 1621, 1627, 1629, 1630, 1640, 1647, 2973, 2973, 2980, 2981, 2998, 2999, 3002, 3003, 3004, 3004, 3019, 3019, 3046, 3046, 3048, 3049, 3050, 3051, 3051, 3051, 3104, 3104, 3106, 3106, 3170, 3171, 3176, 3176, 3232, 3233, 3234, 3235, 3263, 3264, 3267, 3267], "highest_longitudinal_frequency_at_gamma_cm-1": 3290, "frequencies_at_zone_boundary_cm-1": {"q = (1/2, 0, 0)": [-48, 11, 12, 43, 44, 48, 54, 55, 64, 65, 69, 70, 74, 79, 86, 90, 97, 97, 98, 102, 103, 112, 116, 119, 119, 123, 133, 134, 134, 135, 147, 151, 152, 153, 155, 155, 165, 166, 167, 170, 173, 180, 180, 184, 189, 192, 197, 206, 218, 222, 228, 232, 236, 243, 260, 270, 291, 311, 347, 350, 352, 352, 365, 368, 478, 482, 494, 498, 737, 739, 755, 757, 791, 794, 860, 861, 944, 944, 949, 949, 951, 951, 1009, 1011, 1019, 1020, 1030, 1031, 1048, 1050, 1055, 1058, 1063, 1064, 1074, 1074, 1144, 1147, 1192, 1192, 1211, 1218, 1261, 1262, 1265, 1267, 1313, 1313, 1320, 1321, 1324, 1325, 1333, 1335, 1362, 1364, 1364, 1366, 1370, 1373, 1389, 1391, 1421, 1421, 1422, 1423, 1460, 1471, 1478, 1480, 1481, 1489, 1495, 1500, 1505, 1508, 1513, 1514, 1519, 1520, 1524, 1525, 1617, 1620, 1621, 1627, 1629, 1630, 1640, 1647, 2973, 2973, 2980, 2981, 2998, 2999, 3002, 3002, 3004, 3004, 3019, 3019, 3045, 3046, 3048, 3049, 3050, 3051, 3051, 3051, 3103, 3104, 3106, 3106, 3171, 3171, 3176, 3177, 3232, 3233, 3236, 3238, 3263, 3266, 3267, 3267], "q = (0, 1/2, 1/2)": [-15, -15, 50, 50, 54, 54, 58, 58, 63, 63, 73, 73, 74, 74, 88, 88, 89, 89, 105, 105, 108, 108, 118, 118, 122, 122, 125, 125, 141, 141, 146, 146, 146, 146, 150, 150, 157, 157, 169, 169, 180, 180, 193, 193, 194, 194, 215, 215, 222, 222, 232, 232, 252, 252, 255, 255, 297, 297, 350, 350, 353, 353, 368, 368, 479, 479, 496, 496, 738, 738, 756, 756, 793, 793, 861, 861, 944, 944, 948, 948, 951, 951, 1010, 1010, 1019, 1019, 1032, 1032, 1048, 1048, 1056, 1056, 1064, 1064, 1074, 1074, 1145, 1145, 1196, 1196, 1211, 1211, 1261, 1261, 1265, 1265, 1312, 1312, 1321, 1321, 1325, 1325, 1335, 1335, 1364, 1364, 1366, 1366, 1372, 1372, 1390, 1390, 1423, 1423, 1424, 1424, 1472, 1472, 1477, 1477, 1489, 1489, 1495, 1495, 1509, 1509, 1510, 1510, 1519, 1519, 1521, 1521, 1616, 1616, 1621, 1621, 1635, 1635, 1640, 1640, 2973, 2973, 2981, 2981, 2999, 2999, 3002, 3002, 3004, 3004, 3019, 3019, 3046, 3046, 3049, 3049, 3050, 3050, 3051, 3051, 3104, 3104, 3104, 3104, 3178, 3178, 3178, 3178, 3232, 3232, 3235, 3235, 3268, 3268, 3272, 3272], "q = (1/2, 0, 1/2)": [-9, -9, 39, 39, 49, 49, 55, 55, 63, 63, 74, 74, 79, 79, 88, 88, 96, 96, 111, 111, 113, 113, 118, 118, 125, 125, 130, 130, 136, 136, 146, 146, 149, 149, 156, 156, 161, 161, 164, 164, 169, 169, 191, 191, 202, 202, 206, 206, 212, 212, 234, 234, 246, 246, 268, 268, 294, 294, 350, 350, 352, 352, 367, 367, 480, 480, 496, 496, 738, 738, 756, 756, 793, 793, 861, 861, 944, 944, 950, 950, 950, 950, 1010, 1010, 1019, 1019, 1031, 1031, 1049, 1049, 1056, 1056, 1064, 1064, 1074, 1074, 1146, 1146, 1193, 1193, 1213, 1213, 1262, 1262, 1265, 1265, 1313, 1313, 1320, 1320, 1325, 1325, 1335, 1335, 1364, 1364, 1366, 1366, 1372, 1372, 1390, 1390, 1422, 1422, 1422, 1422, 1469, 1469, 1477, 1477, 1488, 1488, 1495, 1495, 1509, 1509, 1512, 1512, 1518, 1518, 1523, 1523, 1617, 1617, 1622, 1622, 1635, 1635, 1639, 1639, 2973, 2973, 2981, 2981, 2999, 2999, 3002, 3002, 3004, 3004, 3019, 3019, 3046, 3046, 3050, 3050, 3050, 3050, 3051, 3051, 3105, 3105, 3105, 3105, 3173, 3173, 3173, 3173, 3232, 3232, 3236, 3236, 3268, 3268, 3275, 3275], "q = (1/2, 1/2, 0)": [8, 8, 42, 42, 50, 50, 55, 55, 58, 58, 71, 71, 83, 83, 97, 97, 103, 103, 105, 105, 114, 114, 117, 117, 124, 124, 128, 128, 140, 140, 147, 147, 150, 150, 152, 152, 158, 158, 167, 167, 172, 172, 181, 181, 194, 194, 198, 198, 210, 210, 240, 240, 247, 247, 275, 275, 295, 295, 349, 349, 354, 354, 369, 369, 480, 480, 496, 496, 738, 738, 756, 756, 793, 793, 861, 861, 944, 944, 949, 949, 950, 950, 1010, 1010, 1019, 1019, 1031, 1031, 1049, 1049, 1056, 1056, 1064, 1064, 1074, 1074, 1146, 1146, 1193, 1193, 1213, 1213, 1262, 1262, 1265, 1265, 1313, 1313, 1320, 1320, 1325, 1325, 1335, 1335, 1363, 1363, 1366, 1366, 1372, 1372, 1390, 1390, 1422, 1422, 1423, 1423, 1469, 1469, 1477, 1477, 1487, 1487, 1494, 1494, 1507, 1507, 1514, 1514, 1519, 1519, 1523, 1523, 1618, 1618, 1623, 1623, 1631, 1631, 1643, 1643, 2973, 2973, 2981, 2981, 2999, 2999, 3002, 3002, 3004, 3004, 3019, 3019, 3046, 3046, 3049, 3049, 3051, 3051, 3051, 3051, 3104, 3104, 3105, 3105, 3174, 3174, 3187, 3187, 3230, 3230, 3241, 3241, 3265, 3265, 3266, 3266], "q = (0, 0, 1/2)": [10, 10, 39, 39, 42, 42, 58, 58, 66, 66, 71, 71, 80, 80, 84, 84, 100, 100, 104, 104, 112, 112, 117, 117, 124, 124, 128, 128, 141, 141, 144, 144, 148, 148, 157, 157, 160, 160, 163, 163, 178, 178, 191, 191, 198, 198, 210, 210, 212, 212, 231, 231, 247, 247, 266, 266, 298, 298, 349, 349, 352, 352, 367, 367, 479, 479, 496, 496, 738, 738, 756, 756, 793, 793, 861, 861, 944, 944, 948, 948, 951, 951, 1010, 1010, 1019, 1019, 1032, 1032, 1049, 1049, 1056, 1056, 1064, 1064, 1074, 1074, 1144, 1144, 1195, 1195, 1213, 1213, 1261, 1261, 1265, 1265, 1313, 1313, 1321, 1321, 1325, 1325, 1335, 1335, 1364, 1364, 1366, 1366, 1372, 1372, 1390, 1390, 1422, 1422, 1423, 1423, 1469, 1469, 1477, 1477, 1488, 1488, 1495, 1495, 1509, 1509, 1511, 1511, 1518, 1518, 1523, 1523, 1617, 1617, 1622, 1622, 1635, 1635, 1639, 1639, 2973, 2973, 2981, 2981, 2999, 2999, 3002, 3002, 3004, 3004, 3019, 3019, 3046, 3046, 3050, 3050, 3050, 3050, 3051, 3051, 3104, 3104, 3105, 3105, 3173, 3173, 3173, 3173, 3232, 3232, 3236, 3236, 3267, 3267, 3276, 3276], "q = (1/2, 1/2, 1/2)": [11, 11, 41, 41, 50, 50, 58, 58, 65, 65, 69, 69, 82, 82, 92, 92, 95, 95, 97, 97, 109, 109, 116, 116, 121, 121, 134, 134, 142, 142, 145, 145, 150, 150, 150, 150, 154, 154, 168, 168, 172, 172, 195, 195, 202, 202, 205, 205, 226, 226, 240, 240, 241, 241, 259, 259, 294, 294, 350, 350, 353, 353, 369, 369, 480, 480, 496, 496, 738, 738, 756, 756, 793, 793, 861, 861, 944, 944, 950, 950, 950, 950, 1010, 1010, 1019, 1019, 1031, 1031, 1048, 1048, 1056, 1056, 1064, 1064, 1074, 1074, 1146, 1146, 1194, 1194, 1211, 1211, 1262, 1262, 1265, 1265, 1312, 1312, 1321, 1321, 1326, 1326, 1335, 1335, 1364, 1364, 1366, 1366, 1372, 1372, 1390, 1390, 1423, 1423, 1424, 1424, 1472, 1472, 1477, 1477, 1489, 1489, 1495, 1495, 1508, 1508, 1510, 1510, 1519, 1519, 1521, 1521, 1616, 1616, 1621, 1621, 1635, 1635, 1639, 1639, 2973, 2973, 2981, 2981, 2999, 2999, 3002, 3002, 3004, 3004, 3019, 3019, 3046, 3046, 3049, 3049, 3050, 3050, 3051, 3051, 3104, 3104, 3104, 3104, 3177, 3177, 3179, 3179, 3232, 3232, 3236, 3236, 3267, 3267, 3272, 3272], "q = (0, 1/2, 0)": [26, 26, 38, 38, 45, 45, 55, 55, 61, 61, 71, 71, 81, 81, 96, 96, 100, 100, 106, 106, 113, 113, 115, 115, 118, 118, 133, 133, 142, 142, 148, 148, 150, 150, 153, 153, 158, 158, 163, 163, 171, 171, 186, 186, 191, 191, 199, 199, 221, 221, 230, 230, 251, 251, 271, 271, 299, 299, 350, 350, 354, 354, 369, 369, 479, 479, 496, 496, 738, 738, 756, 756, 793, 793, 861, 861, 944, 944, 948, 948, 951, 951, 1010, 1010, 1020, 1020, 1032, 1032, 1049, 1049, 1056, 1056, 1064, 1064, 1074, 1074, 1144, 1144, 1195, 1195, 1213, 1213, 1261, 1261, 1265, 1265, 1313, 1313, 1321, 1321, 1325, 1325, 1335, 1335, 1363, 1363, 1366, 1366, 1371, 1371, 1390, 1390, 1422, 1422, 1423, 1423, 1469, 1469, 1477, 1477, 1487, 1487, 1494, 1494, 1507, 1507, 1514, 1514, 1519, 1519, 1523, 1523, 1618, 1618, 1623, 1623, 1631, 1631, 1643, 1643, 2973, 2973, 2981, 2981, 2999, 2999, 3002, 3002, 3004, 3004, 3019, 3019, 3046, 3046, 3049, 3049, 3051, 3051, 3051, 3051, 3104, 3104, 3105, 3105, 3174, 3174, 3187, 3187, 3230, 3230, 3240, 3240, 3265, 3265, 3266, 3266]}, "dispersion_cm-1": {"(ζ, 0, 0)": {"ζ = 0": [-48, 0, 0, 0, 44, 46, 61, 61, 64, 65, 66, 67, 75, 76, 83, 95, 98, "…", 3240, 3263, 3266, 3267, 3267], "ζ = 1/4*": [-48, 7, 8, 32, 44, 45, 54, 57, 64, 66, 70, 71, 72, 77, 87, "…", 3239, 3263, 3266, 3267, 3267], "ζ = 1/2": [-48, 11, 12, 43, 44, 48, 54, 55, 64, 65, 69, 70, 74, 79, 86, "…", 3238, 3263, 3266, 3267, 3267]}, "(0, ζ, 0)": {"ζ = 0": [-48, 0, 0, 0, 44, 46, 61, 62, 64, 65, 66, 67, 75, 76, 83, 90, 98, "…", 3252, 3263, 3264, 3267, 3268], "ζ = 1/4*": [-38, 17, 24, 40, 47, 50, 56, 59, 60, 64, 70, 71, 73, 78, 84, "…", 3248, 3264, 3265, 3266, 3267], "ζ = 1/2": [26, 26, 38, 38, 45, 45, 55, 55, 61, 61, 71, 71, 81, 81, 96, 96, 100, 100, 106, 106, 113, 113, 115, 115, 118, 118, 133, 133, 142, 142, "…", 3187, 3187, 3230, 3230, 3240, 3240, 3265, 3265, 3266, 3266]}, "(0, 0, ζ)": {"ζ = 0": [-48, 0, 0, 0, 44, 46, 61, 61, 64, 65, 66, 67, 75, 76, 83, 91, 98, "…", 3235, 3263, 3267, 3267, 3289], "ζ = 1/4*": [-41, 18, 24, 40, 44, 46, 55, 60, 63, 64, 74, 74, 79, 79, 80, 85, "…", 3236, 3265, 3267, 3269, 3285], "ζ = 1/2": [10, 10, 39, 39, 42, 42, 58, 58, 66, 66, 71, 71, 80, 80, 84, 84, 100, 100, 104, 104, 112, 112, 117, 117, 124, 124, 128, 128, 141, 141, "…", 3173, 3173, 3232, 3232, 3236, 3236, 3267, 3267, 3276, 3276]}}, "density_of_states": {"bin_width_cm-1": 200, "percent_of_modes": [24, 10, 2, 3, 4, 10, 12, 11, 4, 0, 0, 0, 0, 0, 3, 12, 4], "percent_imaginary": 0.5}, "mean_frequency_cm-1": null, "zero_point_energy_meV_per_atom": null, "vibrational_entropy_J_per_K_mol_atoms": null, "isochoric_heat_capacity_J_per_K_mol_atoms": null}, "ground_state": {"method": "r²SCAN+rVV10", "program": "our DFT code", "energy_above_hull_meV_per_atom": 47, "magnetic_order": "antiferromagnetic"}, "notes_on_the_results": {"notes": ["The force constants are from frozen waves at 8 distinct wavevectors, on a superlattice that is at least 14 Å across. One more wave was calculated, where the interpolation was imaginary. 2 further waves were calculated apart, and the interpolation doesn't use them.", "It isn't settled whether any mode is imaginary. The lowest calculated mode is 48i cm⁻¹ at Γ. That mode's stiffness is within the calculation's noise of zero. It has 61% of its kinetic energy on H and 36% on C. H moves furthest.", "The sums over the modes don't count as values, since they need every mode to be real, which is in doubt. With every imaginary mode, which is 0.5% of all, taken as a real one of the same size, the sums over the zone give a mean frequency of 1219 cm⁻¹, a zero-point energy of 226.7 meV per atom, and at 298 K an entropy of 13.1 and a heat capacity of 9.7 J/(K·mol of atoms). The lowest gap in the spectrum runs from 275 to 291 cm⁻¹.", "The forces are those of its calculated antiferromagnetic order at 0 K.", "The dispersion's lines are in the reciprocal axes of the conventional cell, and run from Γ up to the wave that doubles the primitive cell. A point with * is interpolated, which is least sure for the lowest branches, and can make a real mode imaginary. At ζ = 0 the longitudinal modes have their shift for that direction. Here the interpolation may well make the lowest modes too soft. Only the lowest and the highest modes are listed, and … stands for the rest."]}, "run_times": {"this_property": ["Our DFT code, r²SCAN+rVV10 single point, 668 runs (spin-polarised): from 20 s (62 atoms, 32 k-points) to 2.6 min (186 atoms, 12 k-points) on 16 vCPUs, summing to 13 h.", "Our DFT code, PBEsol+U single point (62 atoms, 18 k-points, spin-polarised): 13 s on 16 vCPUs (AMD EPYC).", "Our DFT code, PBEsol+U relaxation, 2 runs (62 atoms, spin-polarised): 30 s (18 k-points, 10 steps) and 42 s (75 k-points, 2 steps) on 16 vCPUs (AMD EPYC).", "Our DFT code, PBEsol+U single point with band energies, 2 runs (62 atoms, 75 k-points, spin-polarised): 52 s (bands at 59 k-points) and 53 s (bands at 58 k-points) on 16 vCPUs (AMD EPYC).", "Our DFT code, PBEsol+U DFPT permittivity and Born charges with their ground state (62 atoms, 18 k-points, further k-points of its own for the field's response, spin-polarised): 2.4 min on 16 vCPUs (AMD EPYC).", "phonopy, phonon spectrum and thermal properties from given force constants (62 atoms): 29 s on 4 vCPUs (AMD EPYC).", "phonopy, phonon density of states from given force constants (62 atoms): 7 s on 4 vCPUs (AMD EPYC).", "phonopy, phonon dispersion from given force constants (62 atoms): 3 s on 4 vCPUs (AMD EPYC).", "Together these used 202 vCPU-hours."]}}